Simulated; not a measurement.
{"title": "Co-reactant's ligand exchange, on α-cristobalite SiO₂(101) with 4.9 single silanols per nm²: first Cu(acac)₂ binds at O–H and loses acac as Hacac; and in this step N₂H₄ replaces the grafted group's acac with NHNH₂, releasing Hacac", "sort": "co-reactant's ligand exchange", "process": "Steps of this sort occur in a co-reactant's half-cycle of atomic layer deposition. These molecules and this surface are one of many combinations that were calculated for comparison, and need not be a working process.", "equation": "O–Cu(acac)* + N₂H₄ → O–Cu(NHNH₂)* + Hacac", "notation": "A star marks what is bound to the surface. The atoms before a grafted atom count the surface's hydrogens that its ligands have taken, and it may be bonded to more. acac is acetylacetonato.", "surface": "α-cristobalite SiO₂(101) with 4.9 single silanols per nm², carrying the product of O–H* + Cu(acac)₂ → O–Cu(acac)* + Hacac. Its Cu atom is bonded to one O of the face's own", "molecules": ["Cu(acac)₂, bis(acetylacetonato)copper", "N₂H₄, hydrazine", "Hacac, acetylacetone (enol)"], "series": [{"series": "on α-cristobalite SiO₂(101) with 4.9 single silanols per nm²: first M(acac)₂ binds at O–H and loses acac as Hacac; and in this step N₂H₄ replaces the grafted group's acac with NHNH₂, releasing Hacac", "what_changes": "the central atom M", "here": "Cu"}, {"series": "on α-cristobalite SiO₂(101) with 4.9 single silanols per nm²: first CuL₂ binds at O–H and loses L as HL; and in this step N₂H₄ replaces the grafted group's L with NHNH₂, releasing HL", "what_changes": "the ligand L", "here": "acac"}, {"series": "on α-cristobalite SiO₂(101) with 4.9 single silanols per nm²: first Cu(acac)₂ binds at O–H and loses acac as Hacac; and in this step HY replaces the grafted group's acac with Y, releasing Hacac", "what_changes": "the molecule HY", "here": "N₂H₄"}], "method": {"slab": "The slab was cut from the bulk crystal, with two sheets of tetrahedra. Its lowest layers are held at the bulk's places, and their cut bonds are capped with H. Its top was annealed with the learned potential PET-MAD-S 1.6, and r²SCAN+rVV10 then chose among several forms. The cell has r²SCAN+rVV10's own lattice constants. For this record DFT relaxed all but the 40 held atoms of the slab's 126 (CuSi₃₂C₅H₂₂O₆₆), in a periodic cell of 12.86 by 12.86 Å at 99° (1.63 nm²) that is 27.5 Å high.", "dft": "Plane-wave PAW DFT in our DFT code, with a cutoff of 540 eV (around which the plane waves fade out), the Γ point alone, Gaussian smearing of 0.01 eV and a dipole correction. Each gas is one molecule in a box, at the same cutoff. Structures were converged on r²SCAN+rVV10's own forces, to 0.03 eV/Å unless a doubt says otherwise, by our optimiser, in which a learned potential only chooses the next point. Each energy is then a single point with a search for lower electronic states, magnetic ones included. The values in HSE06-D3(BJ), rev-vdW-DF2 and RPBE are such single points on r²SCAN+rVV10's structures, and not those methods' own minima or saddles. RPBE has no dispersion term, so can put a state that dispersion binds, as it does a large adsorbed molecule, far too high.", "search": "Paths were searched with the potential PET-MAD (PET-MAD-S 1.6, learned from r²SCAN without spin), with D3(BJ) added. From 6 choices of reacting atoms it relaxed 224 poses with the bonds half made, tried to climb from 32 of them to saddles, and drove the bonds from 20 other starts, and found 40 paths, repeats included. The choices were of these sorts: at the grafted Cu, with the molecule's hydrogen going straight to the acac; at the grafted Cu, with the molecule's proton passed on by an OH bonded to one Si. A second learned potential made 182 further searches for saddles and relaxed 200 poses of the adsorbed gas. The path that is given began as the second potential's proposal. 2 of the lowest paths were then tried in DFT. The record gives one that runs downhill from the gas if there is one, and otherwise the lowest, preferring those without side reactions. Each saddle has a negative curvature in DFT, and was followed down on both sides. A lower path, or another reaction altogether, may exist. Any barrier between the gas and the path's start wasn't searched for in DFT.", "clusters": "A value “on a cluster” is the slab's in HSE06-D3(BJ), plus the named method's less HSE06-D3(BJ)'s on C5H16CuN2O4Si, which is cut from each structure around the reacting atoms, with H on its 4 cut bonds. A gas is its own cluster. Those runs are our DFT code's, all-electron and scalar-relativistic, with the functionals in x2c-TZVPPall with added diffuse functions, and with no counterpoise correction. Whatever the cluster leaves out, such as most of a molecule's binding by dispersion, stays the hybrid's. As a test of the cut, the change from r²SCAN+rVV10 to HSE06-D3(BJ) in the barrier differs by 0.03 eV between cluster and slab, or 2% of that value.", "zero_point_terms": "They are harmonic, from the vibrations of 15 atoms at and around the reacting bonds, with all the others held. Each is for r²SCAN+rVV10's own states, and needn't suit a method whose value is between others. None is given for a value whose free molecule isn't wholly among those atoms.", "warnings": "The optimiser's points go through the program's interface for dynamics, which can warn of a trajectory's energy whenever the search jumps to an unrelated structure. A real change of electronic state at a given structure shows against its single point, and is then listed as a doubt."}, "known_errors": ["This sort of step missed our check against measurements. Against 4 measured apparent activation energies, of silanes with silica's OH and of water with Al–CH₃, with zero-point terms added, r²SCAN+rVV10 was off by 0.27 eV on average (31% of their mean size), and too low in 2. On the same structures the error was 0.26 eV (30%) in HSE06-D3(BJ), 0.28 eV (33%) in rev-vdW-DF2, 0.48 eV (56%) in RPBE. Of 5 differences over 0.3 eV between those cases, r²SCAN+rVV10 had the right sign in 3, and was off by 0.45 eV (55%) on average. One reference was measured in supercritical CO₂, and one is our slope through two measured rates. No barrier of a metal precursor, or on a nitride, was checked. As a rough test of energies, one molecule's ligand exchanges in r²SCAN+rVV10 released this share of a whole cycle's measured heat, which includes the film's condensation: 72% for Al₂O₃.", "In 97 random steps of this kind, searched with one potential, a second search with twice the tries found a path more than 0.1 eV lower, or one with no barrier, in 16, where barriers averaged 0.9 eV. Three slower ones hadn't ended, and neither search can find a mechanism that wasn't among its routes.", "On our structures, mostly of non-metals, VASP's single points repeated 133 of r²SCAN+rVV10's barriers to 0.008 eV on average (1% of their mean size), and 159 reaction energies to 0.012 eV (1%). A finer k-mesh moved such values by under 0.01 eV on average (under 1%), and by 0.17 eV at most.", "Energies are electronic ones, extrapolated to no smearing, with no zero-point, thermal or entropy terms and no spin–orbit coupling. They hold for this slab and coverage, and the slab's size wasn't varied for this case."], "reacting_bonds": {"site_and_mechanism": "at the grafted Cu, with the molecule's proton passed on by an OH bonded to one Si", "bonds_to_form": ["Cu112–N127", "H129–O104", "H108–O119"], "bonds_to_break": ["N127–H129", "O104–H108"], "bonds_free_to_break_or_stay": ["Cu112–O115", "Cu112–O119"]}, "outcome": "One saddle was found on the path. The path's largest rise is from the path's start to the products apart.", "values": [{"quantity": "barrier", "definition": "The energy of the saddle less that of the path's start.", "eV": {"r²SCAN+rVV10": 1.6, "HSE06-D3(BJ)": 1.74, "rev-vdW-DF2": 1.18, "RPBE": 1.2, "ωB97M-V on a cluster": 1.98}, "agreement": "The slab's 3 methods with dispersion span 0.56 eV, or 35% of r²SCAN+rVV10's value.", "zero_point_term_to_add_eV": {"r²SCAN+rVV10": -0.09}}, {"quantity": "saddle's energy from the gas", "definition": "The energy of the saddle less that of the reactants apart. It's negative where the saddle lies below the gas's level.", "eV": {"r²SCAN+rVV10": 0.16, "HSE06-D3(BJ)": 0.4, "rev-vdW-DF2": -0.05, "RPBE": 0.62, "ωB97M-V on a cluster": 0.6}, "agreement": "The slab's 3 methods with dispersion disagree on the sign, and span 0.45 eV, or 281% of r²SCAN+rVV10's value. RPBE, without dispersion, has the same sign as r²SCAN+rVV10.", "zero_point_term_to_add_eV": {"r²SCAN+rVV10": 0.02}}, {"quantity": "reverse barrier", "definition": "The energy of the saddle less that of the path's end.", "eV": {"r²SCAN+rVV10": 0.06, "HSE06-D3(BJ)": 0.04, "rev-vdW-DF2": 0.0, "RPBE": 0.1, "ωB97M-V on a cluster": 0.13}, "agreement": "The slab's 3 methods with dispersion span 0.06 eV.", "zero_point_term_to_add_eV": {"r²SCAN+rVV10": -0.01}}, {"quantity": "largest rise", "definition": "Each method's own largest rise from one state to a later one, between the reactants and the products, among the states that it calculated. In r²SCAN+rVV10 it's from the path's start to the products apart.", "eV": {"r²SCAN+rVV10": 1.86, "HSE06-D3(BJ)": 1.85, "rev-vdW-DF2": 1.27, "RPBE": 1.2, "ωB97M-V on a cluster": 2.01}, "agreement": "The slab's 3 methods with dispersion span 0.59 eV, or 32% of r²SCAN+rVV10's value."}, {"quantity": "adsorption energy", "definition": "The energy of the path's start less that of the reactants apart. It's negative where the gas binds, before it reacts. Only places near the reacting sites were searched.", "eV": {"r²SCAN+rVV10": -1.44, "HSE06-D3(BJ)": -1.35, "rev-vdW-DF2": -1.23, "RPBE": -0.59, "ωB97M-V on a cluster": -1.38}, "agreement": "The slab's 3 methods with dispersion agree on the sign, and span 0.21 eV, or 15% of r²SCAN+rVV10's value. RPBE, without dispersion, has the same sign as r²SCAN+rVV10.", "zero_point_term_to_add_eV": {"r²SCAN+rVV10": 0.11}}, {"quantity": "reaction energy", "definition": "The energy of the products apart less that of the reactants apart. It's negative where the step releases energy. The surface after was relaxed from this path's end, and may not be in its lowest form.", "eV": {"r²SCAN+rVV10": 0.42, "HSE06-D3(BJ)": 0.5, "rev-vdW-DF2": 0.04, "RPBE": -0.29, "ωB97M-V on a cluster": 0.63}, "agreement": "The slab's 3 methods with dispersion agree on the sign, and span 0.46 eV, or 110% of r²SCAN+rVV10's value. RPBE, without dispersion, has the opposite sign to r²SCAN+rVV10."}, {"quantity": "reaction energy to the lowest product found", "definition": "The same equation's energy, to the lowest product of a separate search over sites and conformers, which a learned potential proposed and DFT relaxed. No path to that product was calculated. This case's series take this value. Its route or site, before it relaxed: at the grafted Cu, with the molecule's proton passed on by an OH bonded to one Si. In it O104 is bonded to H129 and Si81; Cu112 is bonded to N127 and O98; N127 is bonded to H130, N128 and Cu112; H129 is bonded to O104.", "eV": {"r²SCAN+rVV10": 0.33, "HSE06-D3(BJ)": 0.36, "rev-vdW-DF2": -0.05, "RPBE": -0.33}, "agreement": "The slab's 3 methods with dispersion disagree on the sign, and span 0.41 eV, or 124% of r²SCAN+rVV10's value. RPBE, without dispersion, has the opposite sign to r²SCAN+rVV10."}, {"quantity": "reaction energy before anything leaves", "definition": "The energy of the path's end less that of the reactants apart.", "eV": {"r²SCAN+rVV10": 0.1, "HSE06-D3(BJ)": 0.36, "rev-vdW-DF2": -0.05, "RPBE": 0.52, "ωB97M-V on a cluster": 0.47}, "agreement": "The slab's 3 methods with dispersion disagree on the sign, and span 0.41 eV. RPBE, without dispersion, has the same sign as r²SCAN+rVV10.", "zero_point_term_to_add_eV": {"r²SCAN+rVV10": 0.03}}, {"quantity": "desorption energy of what leaves", "definition": "The energy of the products apart less that of the path's end. It includes the surface's relaxation afterwards, and no barrier to it was searched for.", "eV": {"r²SCAN+rVV10": 0.32, "HSE06-D3(BJ)": 0.14, "rev-vdW-DF2": 0.1, "RPBE": -0.81, "ωB97M-V on a cluster": 0.16}, "agreement": "The slab's 3 methods with dispersion agree on the sign, and span 0.22 eV, or 69% of r²SCAN+rVV10's value. RPBE, without dispersion, has the opposite sign to r²SCAN+rVV10."}], "rate_constants": {"about": "log₁₀ of rates in s⁻¹ over one saddle at one site, by harmonic transition-state theory. Each takes its method's energies, and r²SCAN+rVV10's quantum vibrations of the atoms that the zero-point terms cover, with those under 50 cm⁻¹ raised to that. The spread is that of the methods with dispersion. It isn't the whole error, since tunnelling, other paths, anharmonic motion and the other atoms' entropy are left out. None is given where a barrier is too low for the theory, or from a molecule that the method binds by under 3kT. They haven't been checked against measurements, and aren't rates of growth or etching.", "tables": [{"of": "From the gas over the saddle. It's for a free site and an ideal gas at 1 Torr, and holds while adsorbed molecules mostly desorb again. None is given where they would mostly fill the site. The products lie above this saddle, so the whole step can be far slower.", "rates": [{"celsius": 300, "log10_per_second": {"r²SCAN+rVV10": null, "HSE06-D3(BJ)": -2.2, "rev-vdW-DF2": 1.7, "RPBE": -4.2, "ωB97M-V on a cluster": -4.0}}, {"celsius": 400, "log10_per_second": {"r²SCAN+rVV10": 0.2, "HSE06-D3(BJ)": -1.6, "rev-vdW-DF2": 1.7, "RPBE": -3.3, "ωB97M-V on a cluster": -3.2}, "spread_in_decades": 4.9}]}, {"of": "From the path's start over the saddle. The molecule can desorb instead, so this doesn't rank gases by how readily they react. The products lie above this saddle, so the whole step can be far slower.", "rates": [{"celsius": 100, "log10_per_second": {"r²SCAN+rVV10": -7.5, "HSE06-D3(BJ)": -9.5, "rev-vdW-DF2": -1.9, "RPBE": -2.2, "ωB97M-V on a cluster": -12.7}, "spread_in_decades": 10.8}, {"celsius": 200, "log10_per_second": {"r²SCAN+rVV10": -3.2, "HSE06-D3(BJ)": -4.8, "rev-vdW-DF2": 1.3, "RPBE": 1.0, "ωB97M-V on a cluster": -7.3}, "spread_in_decades": 8.6}, {"celsius": 300, "log10_per_second": {"r²SCAN+rVV10": -0.3, "HSE06-D3(BJ)": -1.6, "rev-vdW-DF2": 3.3, "RPBE": 3.1, "ωB97M-V on a cluster": -3.7}, "spread_in_decades": 7.0}, {"celsius": 400, "log10_per_second": {"r²SCAN+rVV10": 1.7, "HSE06-D3(BJ)": 0.6, "rev-vdW-DF2": 4.8, "RPBE": 4.6, "ωB97M-V on a cluster": -1.2}, "spread_in_decades": 6.0}]}, {"of": "Backwards from the path's end over the saddle. The molecule can desorb instead, so this doesn't rank gases by how readily they react.", "rates": [{"celsius": 100, "log10_per_second": {"r²SCAN+rVV10": 11.8, "HSE06-D3(BJ)": null, "rev-vdW-DF2": null, "RPBE": null, "ωB97M-V on a cluster": 10.9}}, {"celsius": 200, "log10_per_second": {"r²SCAN+rVV10": 11.9, "HSE06-D3(BJ)": null, "rev-vdW-DF2": null, "RPBE": null, "ωB97M-V on a cluster": 11.2}}, {"celsius": 300, "log10_per_second": {"r²SCAN+rVV10": 12.0, "HSE06-D3(BJ)": null, "rev-vdW-DF2": null, "RPBE": null, "ωB97M-V on a cluster": 11.4}}, {"celsius": 400, "log10_per_second": {"r²SCAN+rVV10": 12.1, "HSE06-D3(BJ)": null, "rev-vdW-DF2": null, "RPBE": null, "ωB97M-V on a cluster": null}}]}]}, "notes": ["Where two minima follow each other on the path, the saddle between them wasn't located. They can differ in conformation or in bonding."], "states": {"about": "All of these are r²SCAN+rVV10's, unless a key names another method. An atom's number is its place in the cell, and a bonded neighbour is any atom within about 1.3 times the sum of the covalent radii, which at a saddle can be a mere contact. Energies count from the surface before the step, with any arriving gas far away. An imaginary wavenumber is from DFT's curvature along a direction that the optimiser's model gave, so its size is a lower limit. Stiff vibrations are the harmonic ones above 1300 cm⁻¹, of the atoms around the reacting bonds alone. Atoms' moments are Hirshfeld's. A slab's gap and edges are those of the whole thin slab at its k-points, surface states and underside included, so they aren't the material's own. Where a molecule has no bound empty level, its LUMO is a state of its box. The dipole is the whole cell's, and is positive where its positive end is on top.", "in_order": [{"state": "the surface before the step", "is": "a minimum", "lengths_Å": {"H108–O119": 3.04, "O104–H108": 0.97, "Cu112–O115": 1.89, "Cu112–O119": 1.84}, "stiff_vibrations_per_cm": [1393, 1529, 3716], "bonded_neighbours_Å": {"O104": "H108 0.97, Si81 1.64", "H108": "O104 0.97", "Cu112": "O98 1.79, O119 1.84, O115 1.89", "O115": "C114 1.28, Cu112 1.89", "O119": "C117 1.27, Cu112 1.84"}, "bader_charges_e": {"O104": -1.45, "H108": 0.63, "Cu112": 1.21, "O115": -1.19, "O119": -1.17}, "moments_muB": {"cell": 1.0, "Cu112": 0.65, "O115": 0.11}, "gap_eV": {"r²SCAN+rVV10": 1.72, "HSE06-D3(BJ)": 3.4}, "band_edges_from_the_vacuum_eV": {"r²SCAN+rVV10": {"highest_filled": -6.03, "lowest_empty": -4.31}, "HSE06-D3(BJ)": {"highest_filled": -6.73, "lowest_empty": -3.33}}, "dipole_e_Å": 0.61}, {"state": "the arriving gas", "is": "a molecule of N₂H₄", "lengths_Å": {"N127–H129": 1.02}, "stiff_vibrations_per_cm": [1304, 1337, 1673, 1687, 3441, 3454, 3547, 3553], "bonded_neighbours_Å": {"N127": "H130 1.01, H129 1.02, N128 1.43", "H129": "N127 1.02"}, "bader_charges_e": {"N127": -0.69, "H129": 0.33}, "homo_lumo_gap_eV": {"r²SCAN+rVV10": 5.77, "HSE06-D3(BJ)": 6.32}}, {"state": "the path's start", "is": "a minimum", "energy_eV": -1.44, "lengths_Å": {"Cu112–N127": 2.01, "H129–O104": 3.09, "H108–O119": 2.77, "N127–H129": 1.02, "O104–H108": 0.97, "Cu112–O115": 1.97, "Cu112–O119": 1.93}, "bonded_neighbours_Å": {"O104": "H108 0.97, Si81 1.63", "H108": "O104 0.97", "Cu112": "O98 1.87, O119 1.93, O115 1.97, N127 2.01", "O115": "C114 1.28, Cu112 1.97", "O119": "C117 1.27, Cu112 1.93", "N127": "H130 1.02, H129 1.02, N128 1.44, Cu112 2.01", "H129": "N127 1.02"}, "bader_charges_e": {"O104": -1.45, "H108": 0.6, "Cu112": 1.21, "O115": -1.2, "O119": -1.2, "N127": -0.74, "H129": 0.43, "sum over the atoms from the gas": 0.18}, "moments_muB": {"cell": 1.0, "Cu112": 0.64}, "gap_eV": {"r²SCAN+rVV10": 1.95, "HSE06-D3(BJ)": 4.09}, "dipole_e_Å": 0.61}, {"state": "intermediate 1", "is": "a minimum", "energy_eV": -1.18, "lengths_Å": {"Cu112–N127": 1.99, "H129–O104": 2.34, "H108–O119": 1.86, "N127–H129": 1.02, "O104–H108": 0.97, "Cu112–O115": 1.92, "Cu112–O119": 1.93}}, {"state": "the saddle", "is": "a saddle", "energy_eV": 0.16, "lengths_Å": {"Cu112–N127": 1.85, "H129–O104": 0.98, "H108–O119": 0.99, "N127–H129": 1.89, "O104–H108": 1.72, "Cu112–O115": 1.89, "Cu112–O119": 2.53}, "angles_deg": {"H129–N127–Cu112": 89, "O115–Cu112–N127": 150, "O119–Cu112–N127": 96, "N127–H129–O104": 167, "H108–O104–H129": 91, "O104–H108–O119": 147, "Cu112–O119–H108": 102}, "imaginary_wavenumber_per_cm": 98, "bonded_neighbours_Å": {"O104": "H129 0.98, Si81 1.63", "H108": "O119 0.99", "Cu112": "N127 1.85, O115 1.89, O98 2.00", "O115": "C114 1.25, Cu112 1.89", "O119": "H108 0.99, C117 1.33", "N127": "H130 1.02, N128 1.36, Cu112 1.85", "H129": "O104 0.98"}, "bader_charges_e": {"O104": -1.46, "H108": 0.64, "Cu112": 0.89, "O115": -1.22, "O119": -1.21, "N127": -0.63, "H129": 0.62}, "moments_muB": {"cell": 1.0, "N127": 0.41, "N128": 0.27, "Cu112": 0.22}, "gap_eV": {"r²SCAN+rVV10": 1.01, "HSE06-D3(BJ)": 2.25}, "dipole_e_Å": 0.5}, {"state": "the path's end", "is": "a minimum", "energy_eV": 0.1, "lengths_Å": {"Cu112–N127": 1.82, "H129–O104": 0.98, "H108–O119": 0.99, "N127–H129": 2.22, "O104–H108": 1.73, "Cu112–O115": 1.97, "Cu112–O119": 2.45}, "bonded_neighbours_Å": {"O104": "H129 0.98, Si81 1.64", "H108": "O119 0.99", "Cu112": "N127 1.82, O98 1.94, O115 1.97", "O115": "C114 1.25, Cu112 1.97", "O119": "H108 0.99, C117 1.34", "N127": "H130 1.02, N128 1.37, Cu112 1.82", "H129": "O104 0.98"}, "bader_charges_e": {"O104": -1.45, "H108": 0.64, "Cu112": 0.9, "O115": -1.21, "O119": -1.22, "N127": -0.64, "H129": 0.61}, "moments_muB": {"cell": 1.0, "N127": 0.41, "Cu112": 0.28, "N128": 0.22}, "gap_eV": {"r²SCAN+rVV10": 1.56, "HSE06-D3(BJ)": 2.86}, "dipole_e_Å": 0.45}, {"state": "the surface after the step", "is": "a minimum", "lengths_Å": {"Cu112–N127": 1.79, "H129–O104": 0.97, "N127–H129": 3.13}, "stiff_vibrations_per_cm": [1506, 1655, 3422, 3517, 3581, 3679], "bonded_neighbours_Å": {"O104": "H129 0.97, Si81 1.64", "Cu112": "O98 1.79, N127 1.79", "N127": "H130 1.01, N128 1.35, Cu112 1.79", "H129": "O104 0.97"}, "bader_charges_e": {"O104": -1.46, "Cu112": 0.71, "N127": -0.58, "H129": 0.62}, "moments_muB": {"cell": 1.0, "N127": 0.47, "N128": 0.29, "Cu112": 0.17}, "gap_eV": {"r²SCAN+rVV10": 1.8, "HSE06-D3(BJ)": 3.18}, "band_edges_from_the_vacuum_eV": {"r²SCAN+rVV10": {"highest_filled": -4.9, "lowest_empty": -3.11}, "HSE06-D3(BJ)": {"highest_filled": -5.88, "lowest_empty": -2.7}}, "dipole_e_Å": 0.71}, {"state": "the leaving gas", "is": "a molecule of C₅H₈O₂", "lengths_Å": {"H108–O119": 1.03}, "stiff_vibrations_per_cm": [1336, 1555, 1634, 2609], "bonded_neighbours_Å": {"H108": "O119 1.03", "O115": "C114 1.25", "O119": "H108 1.03, C117 1.31"}, "bader_charges_e": {"H108": 0.64, "O115": -1.2, "O119": -1.2}, "homo_lumo_gap_eV": {"r²SCAN+rVV10": 4.08, "HSE06-D3(BJ)": 4.96}}]}, "structures": {"about": "Positions in Å of the reacting groups and the atoms that hold them, with the vacuum along +z. The slab is periodic in its plane, so two bonded atoms may be printed a cell apart. The minima and saddles are r²SCAN+rVV10's.", "the path's start": "Si81 5.08 12.33 12.75; O98 1.36 11.27 13.91; O104 4.95 11.57 14.18; H108 5.25 12.07 14.95; Cu112 2.56 11.18 15.34; C113 3.75 15.23 15.70; C114 3.62 13.78 16.02; O115 2.66 13.14 15.46; C116 4.56 13.19 16.89; C117 4.48 11.87 17.35; C118 5.44 11.38 18.39; O119 3.63 11.01 16.93; H120 4.50 15.72 16.30; H121 4.02 15.33 14.64; H122 2.78 15.73 15.81; H123 5.32 13.83 17.31; H124 6.09 12.16 18.75; H125 6.04 10.57 17.96; H126 4.88 10.95 19.22; N127 2.60 9.17 15.20; N128 3.00 8.36 16.32; H129 3.23 9.01 14.42; H130 1.67 8.88 14.90; H131 3.46 9.00 16.96; H132 3.70 7.71 15.98", "the saddle": "Si81 5.05 12.32 12.74; O98 1.21 11.67 13.73; O104 5.01 11.70 14.25; H108 4.52 12.74 15.54; Cu112 1.95 11.38 15.57; C113 -0.03 14.52 17.53; C114 1.20 13.84 16.98; O115 1.12 12.62 16.73; C116 2.33 14.68 16.71; C117 3.52 14.27 16.20; C118 4.52 15.19 15.59; O119 3.82 12.97 16.19; H120 0.22 15.15 18.39; H121 -0.44 15.18 16.76; H122 -0.78 13.79 17.80; H123 2.17 15.75 16.79; H124 4.25 16.23 15.72; H125 4.58 14.99 14.51; H126 5.52 15.01 16.01; N127 3.05 9.91 15.29; N128 3.65 9.12 16.21; H129 4.31 11.05 14.48; H130 2.88 9.35 14.46; H131 4.05 9.64 16.98; H132 4.25 8.40 15.82", "the path's end": "Si81 5.02 12.33 12.72; O98 1.24 11.66 13.74; O104 4.90 11.65 14.21; H108 4.16 12.50 15.53; Cu112 1.89 10.84 15.37; C113 -0.56 13.37 17.78; C114 0.71 12.92 17.12; O115 0.78 11.75 16.70; C116 1.73 13.93 16.95; C117 2.95 13.76 16.38; C118 3.81 14.88 15.91; O119 3.44 12.53 16.21; H120 -0.38 14.03 18.63; H121 -1.16 13.92 17.05; H122 -1.14 12.50 18.10; H123 1.43 14.95 17.16; H124 3.37 15.85 16.13; H125 3.93 14.81 14.82; H126 4.81 14.82 16.35; N127 3.12 9.50 15.55; N128 4.16 9.41 16.43; H129 4.29 10.89 14.29; H130 3.08 8.62 15.03; H131 4.37 10.31 16.85; H132 4.98 8.95 16.04"}, "run_times": ["search for the lowest product with the learned potential PET-MAD and D3(BJ), 2 runs (132 to 141 atoms): 686 to 915 s each on 16 vCPUs (AMD EPYC).", "first guesses at the step's saddles with the learned potential PET-MAD and D3(BJ), 2 runs (132 to 141 atoms): 388 to 877 s each on 16 vCPUs (AMD EPYC, Intel Xeon).", "relaxations with a learned potential, and not DFT, 3 runs (117 to 132 atoms): 22 to 65 s each on one shared H100.", "checks of the proposed structures with the learned potential PET-MAD and D3(BJ), 3 runs (132 to 141 atoms): 117 to 468 s each on 8 vCPUs (AMD EPYC).", "r²SCAN+rVV10 relaxation in our DFT code, with the learned potential PET-MAD choosing the steps, 17 runs (112 to 132 atoms): 32 to 719 s each on 16 vCPUs (AMD EPYC, Intel Xeon).", "r²SCAN+rVV10 single point in our DFT code, with a search for lower electronic states, 21 runs (112 to 132 atoms): 43 to 380 s each on 16 vCPUs (AMD EPYC, AMD EPYC 9755, Intel Xeon).", "r²SCAN+rVV10 relaxation of a molecule in our DFT code, with the learned potential PET-MAD choosing the steps, 2 runs (29 atoms): 71 to 670 s each on 16 vCPUs (AMD EPYC).", "r²SCAN+rVV10 single point of a molecule in our DFT code, with a search for lower electronic states (29 atoms): 47 s on 16 vCPUs (AMD EPYC).", "search for the step's paths with the learned potential PET-MAD and D3(BJ) (132 atoms): 3,469 s on 16 vCPUs (Intel Xeon).", "searches for saddles and their ends with a learned potential, and not DFT, 3 runs (132 atoms): 55 to 527 s each on one shared H100.", "turning groups about their bonds, with no energies: 3 s on 4 vCPUs (AMD EPYC).", "r²SCAN+rVV10 relaxation of a molecule in our DFT code, with the learned potential PET-MAD choosing the steps, 3 runs (6 to 15 atoms): 19 to 102 s each on 8 vCPUs (AMD EPYC, Intel Xeon).", "r²SCAN+rVV10 single point of a molecule in our DFT code, with a search for lower electronic states, 3 runs (6 to 15 atoms): 15 to 41 s each on 8 vCPUs (AMD EPYC, AMD EPYC 9755).", "r²SCAN+rVV10 search for saddles and their ends in our DFT code, with the learned potential PET-MAD choosing the steps (132 atoms): 17,853 s on 16 vCPUs (Intel Xeon).", "rev-vdW-DF2 single point in our DFT code, with a search for lower electronic states, 2 runs (117 to 126 atoms): 150 to 286 s each on 16 vCPUs (Intel Xeon).", "RPBE single point in our DFT code, with a search for lower electronic states, 2 runs (117 to 126 atoms): 84 to 140 s each on 16 vCPUs (AMD EPYC, AMD EPYC 9755).", "HSE06-D3(BJ) single point in our DFT code, with a search for lower electronic states, 2 runs (117 to 126 atoms): 20 s each on one H100.", "ωB97M-V single point in our DFT code, with a search for lower electronic states (117 atoms): 43 s on one H100.", "rev-vdW-DF2 single point of a molecule in our DFT code, with a search for lower electronic states, 2 runs (6 to 15 atoms): 17 to 25 s each on 8 vCPUs (AMD EPYC, AMD EPYC 9755).", "RPBE single point of a molecule in our DFT code, with a search for lower electronic states, 2 runs (6 to 15 atoms): 11 to 12 s each on 8 vCPUs (AMD EPYC, AMD EPYC 9755).", "HSE06-D3(BJ) single point of a molecule in our DFT code, with a search for lower electronic states, 2 runs (6 to 15 atoms): 21 to 33 s each on 8 vCPUs (AMD EPYC, AMD EPYC 9755).", "rev-vdW-DF2 single points on 4 structures in our DFT code, with a search for lower electronic states (132 atoms): 496 s on 16 vCPUs (Intel Xeon).", "RPBE single points on 4 structures in our DFT code, with a search for lower electronic states (132 atoms): 475 s on 16 vCPUs (Intel Xeon).", "HSE06-D3(BJ) single points on 4 structures in our DFT code, with a search for lower electronic states (132 atoms): 59 s on one H100.", "r²SCAN+rVV10 force constants by finite differences in our DFT code, 5 runs (117 to 132 atoms): 928 to 2,565 s each on 16 vCPUs (AMD EPYC, AMD EPYC 9755, Intel Xeon).", "r²SCAN+rVV10 force constants by finite differences in our DFT code, 2 runs (6 to 15 atoms): 100 to 153 s each on 8 vCPUs (AMD EPYC, AMD EPYC 9755).", "single points of a molecule or a capped cluster in HSE06-D3(BJ), ωB97M-V, r²SCAN+rVV10, in a triple-zeta basis, in our DFT code, 7 runs (6 to 29 atoms): 4 to 224 s each on 8 vCPUs (AMD EPYC, Intel Xeon)."]}